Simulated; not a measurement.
{"formula": "SrCaCr2O8", "space_group": "I-4m2", "property": "refractive index and optical absorption", "method": {"name": "r²SCAN by independent particles, moved to HSE06's gap, without excitons, local fields, phonons or spin–orbit coupling", "program": "dft", "known_error": "In our tests on 54 crystals with direct gaps over 1.2 eV, it missed the refractive index measured below the gap by 3% on average, while Abbe numbers were about a quarter too high, and absorption near the edge was often only half the measured."}, "notes": ["The chromate ion also absorbs light below this gap, by an excitation within the ion, so the gap is no edge of absorption. The onsets and the Abbe number are then too high, and the index too low.", "The onsets share the error of HSE06's gap. We have no test on chromates, and in our tests on 35 oxides of other early transition metals with wide gaps, HSE06 lay 1.0 eV above the measured edge of absorption on average.", "The remaining notes are on the crystal's structure and ground state.", "In a chromate or an alkali metal's vanadate, the gap in r²SCAN can be too wide, as four were by 15 to 23% in our tests."], "structure": {"cell": {"a": 7.393, "c": 6.391}, "sites": [["Sr", "2a", 0, 0, 0], ["Ca", "2c", 0, 0.5, 0.25], ["Cr", "2b", 0, 0, 0.5], ["Cr", "2d", 0, 0.5, 0.75], ["O", "8i", 0.1786, 0, 0.653], ["O", "8i", 0.3262, 0, 0.0911]], "relaxed_in": "r²SCAN", "starting_structure": "a calculated one from the Alexandria database"}, "values": {"refractive_index_at_long_wavelengths": 2.01, "electronic_permittivity": 4.04, "refractive_index_at_589_nm": 2.09, "refractive_index_at_589_nm_by_polarisation": {"across c": 2.05, "along c": 2.17}, "birefringence_at_long_wavelengths": 0.108, "birefringence_at_589_nm": 0.118, "abbe_number": 17, "onset_of_direct_absorption_at_1_per_μm_eV": 3.98, "onset_above_band_gap_eV": 0.19, "onset_of_direct_absorption_at_10_per_μm_eV": 4.3, "direct_absorption_at_589_nm_per_μm": 0, "efficiency_of_an_ideal_solar_cell_0.5_μm_thick_by_direct_absorption_percent": 0.0}, "ground_state": {"method": "r²SCAN", "program": "dft", "energy_above_hull_meV_per_atom": 16, "magnetic_order": "none"}, "notes_on_the_results": {"notes": ["Every transition is moved up by 1.10 eV, which makes the least direct gap 3.79 eV, as in HSE06. That is also its band gap.", "The transition across r²SCAN's least direct gap, at Γ, is forbidden or nearly so: its Kane energy 2|p|²/m is under 0.01 eV. The first transition at that point whose mean Kane energy is 1 eV or more lies 2.09 eV higher.", "Some polarisation reaches 1 per μm at 3.97 eV, and at 4.14 eV all of them do, a spread of 0.17 eV. By axis, it is first reached at 3.97 eV across c and 4.14 eV along c.", "Up to 11 eV, the mean ε₂, smoothed, has 5 peaks, of which the lowest in energy and the most prominent are 7.8 at 4.7 eV, 4.0 at 5.7 eV, 4.1 at 6.4 eV and 5.9 at 8.4 eV."]}, "run_times": {"this_property": ["HSE06 single point with band energies (12 atoms, 45 k-points, bands at 4 k-points): 29 s on 16 vCPUs (AMD EPYC).", "r²SCAN single point with independent-particle optics, 2 runs (12 atoms, 5×5×5 k-mesh): 15 s (1 k-point for the optics, 40 empty bands) and 84 s (58 empty bands) on 4 vCPUs (AMD EPYC).", "Together these used 14 vCPU-minutes."]}}